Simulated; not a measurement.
{"formula": "Tl9CeTe6", "space_group": "I4/m", "property": "relaxed structure and formation energy", "method": {"name": "r²SCAN+rVV10", "program": "our DFT code", "known_error": "On compounds with a large volume per atom in our tests, it missed measured formation enthalpies by 0.06 eV per atom and volumes by 1.7% on average."}, "notes": ["The values with spin–orbit coupling rest on a further run, with no atom moved and the spins started along c. All the others leave it out. In our tests on six compounds, our DFT code and VASP differed by 0.01 eV per atom on average in the coupling's effect on the formation energy.", "The hull is built from a list of measured and predicted phases of these elements, in the same method. Most of those were relaxed by a learned potential and then loosely by DFT, which in a few left the potential's cell as it was.", "Without spin–orbit coupling, which lowers free atoms of Tl, Pb, Bi and Po, the cohesive energy is too high.", "A label such as Tl1 counts that element's sites, in the structure's order.", "The formation energy is relative to hcp Tl, fcc Ce and trigonal Te.", "Our list of phases has no other structure of this formula, so none was compared.", "r²SCAN leaves the 4f electron of trivalent Ce at the Fermi level, which can make an insulator a metal. A partly filled 4f shell has several states in r²SCAN, and a calculation can end in one that is up to 0.1 eV per atom above the lowest.", "Beside the open 4f shell of trivalent Ce, Eu or Yb, the gap in r²SCAN+rVV10 usually opens at the 4f levels, and was 4 to 8 times too narrow in our tests on five oxides.", "With spin–orbit coupling a gap in r²SCAN+rVV10 is usually too narrow, so it needn't be nearer the real one than the gap without.", "r²SCAN+rVV10 can choose the wrong magnetic order, or give one to a crystal that really has none.", "The moment on Ce is the spin alone, without the orbital moment, which opposes the spin and is usually larger."], "caution": "Some of these results are doubtful; see the notes after them.", "structure": {"cell": {"a": 8.924, "c": 13.222}, "sites": [["Tl", "2a", 0, 0, 0], ["Tl", "16i", 0.1367, 0.3428, 0.16], ["Ce", "2b", 0, 0, 0.5], ["Te", "4e", 0, 0, 0.2596], ["Te", "8h", 0.1711, 0.6531, 0]], "relaxed_in": "r²SCAN+rVV10", "before_relaxation": {"source": "a calculated one from the Materials Project", "space_group": "I4/m", "cell": {"a": 9.075, "c": 13.661}, "sites": [["Tl", "2a", 0, 0, 0], ["Tl", "16i", 0.1389, 0.3426, 0.1572], ["Ce", "2b", 0, 0, 0.5], ["Te", "4e", 0, 0, 0.2626], ["Te", "8h", 0.175, 0.6515, 0]]}}, "values": {"formation_energy_eV_per_atom": -0.579, "energy_above_hull_meV_per_atom": 0, "cohesive_energy_eV_per_atom": 3.11, "band_gap_eV": 0.64, "gap_is_direct": false, "least_direct_gap_eV": 0.69, "density_g_per_cm3": 8.66, "volume_Å3_per_atom": 32.9, "magnetic_order": "ferromagnetic", "kind_of_order_is_decided_in_this_method": false, "net_moment_μB_per_formula_unit": 1.0, "formation_energy_with_spin_orbit_eV_per_atom": -0.519, "band_gap_with_spin_orbit_eV": 0.47, "dimensions_of_bonding": 3, "is_polar": false, "nearest_neighbours_Å": {"Ce–Te": 3.18, "Tl–Te": 3.22}, "neighbours": {"Tl1": "6 Te (2 at 3.43 and 4 at 3.45 Å) [TlTe₆ octahedron]", "Tl2": "5 Te at 3.22 to 3.69 Å and 4 Tl (1 at 3.54, 2 at 3.55 and 1 at 3.72 Å)", "Ce": "6 Te (2 at 3.18 and 4 at 3.24 Å) [CeTe₆ octahedron]", "Te1": "1 Ce at 3.18 Å and 9 Tl (1 at 3.43, 4 at 3.55 and 4 at 3.69 Å)", "Te2": "7 Tl at 3.22 to 3.50 Å and 1 Ce at 3.24 Å"}, "lowest_mixture_of_other_formulas": [{"formula": "Tl2Te", "space_group": "C2/c", "share_of_atoms": 0.75, "formation_energy_eV_per_atom": -0.342, "structure_is_from": "the Materials Project"}, {"formula": "TlCeTe2", "space_group": "R-3m", "share_of_atoms": 0.25, "formation_energy_eV_per_atom": -1.244, "structure_is_by_analogy": true}], "energy_above_that_mixture_meV_per_atom": -11}, "notes_on_the_results": {"notes": ["DFT reaches this structure both by itself and after a learned potential has taken the relaxation's first steps. No distortion of lower symmetry was looked for, except any that an order of spins or orbitals brings, so the crystal may be unstable against one.", "Another state ties with parallel spins, which are shown by convention.", "Through its 6 Te, Tl1 shares faces with 8 Tl, and corners with 16 Tl (Tl–Te–Tl 107 to 132°) and 6 Ce. Through its 5 Te, Tl2 shares faces with 2 Tl and 1 Ce, edges with 7 Tl, and corners with 14 Tl (Tl–Te–Tl 59 to 154°) and 2 Ce. Through its 6 Te, Ce shares faces with 8 Tl, and corners with 22 Tl.", "The magnetic order is undecided, since the lowest states are too close to rank with confidence. The spins lie 8.9 Å or more apart and hardly couple, so they would be paramagnetic at all but the lowest temperatures.", "The band gap runs from the top of the valence bands at the zone-boundary point k = (0.5, 0, 0.5) in the majority spin to the bottom of the conduction bands at a point near k = (0, 0, 0.4) in the other. The least direct gap within one spin lies at the zone-boundary point k = (0, 0, 1). Here k is in the reciprocal axes of the conventional cell.", "Spin–orbit coupling changes the gap by at most a third, and on average narrows the direct gaps by under a third of the least one, so the bands are taken not to be inverted by it."]}, "run_times": {"relaxation_and_ground_state": ["Our DFT code, r²SCAN+rVV10 single point, 3 runs (16 atoms): from 56 s (4×4×4 k-mesh, light settings) to 11 min (16 k-points, spin-polarised) on 4 vCPUs (AMD EPYC), summing to 15 min.", "Our DFT code, r²SCAN+rVV10 single point, 6 runs (spin-polarised): from 69 s (16 atoms, 4×4×4 k-mesh, light settings) to 8.7 min (16 atoms, 128 k-points) on 16 vCPUs (AMD EPYC), summing to 28 min.", "Our DFT code, r²SCAN+rVV10 relaxation, 5 runs (spin-polarised): from 1.8 min (16 atoms, 75 k-points, 2 steps) to 12 min (32 atoms, 54 k-points, 2 steps) on 16 vCPUs (AMD EPYC), summing to 24 min.", "Our DFT code, r²SCAN+rVV10 single point with band energies, 4 runs (16 atoms, spin-polarised): from 37 s (3×3×3 k-mesh, bands at 13 k-points) to 2.6 min (108 k-points, bands at 43 k-points) on 16 vCPUs (AMD EPYC), summing to 7.2 min.", "Our DFT code, r²SCAN+rVV10+SOC single point with band energies, 2 runs (16 atoms, 3×3×3 k-mesh): 10 min (bands at 13 k-points) and 28 min (with a search for the band edges over many further k-points) on 16 vCPUs (AMD EPYC).", "Together these used 27 vCPU-hours."]}}